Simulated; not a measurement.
{"series": "The residual resistivity of amorphous W–B–N with about 10 at.% N", "what_changes": "the share of B, in place of W", "about": "These values are gathered from the members' own records, and the series may have further members that aren't given here. A pair of members is compared in the methods that have both. The methods disagree on it if two put it in opposite orders, each by more than any stated margin, and it's otherwise too close to tell if one is within that margin. Signs are counted likewise. A percentage is null where the mean size is within the margin. Agreement between methods doesn't show that they're right.", "quantities": [{"quantity": "the residual resistivity, in µΩ·cm", "methods_and_checks": ["The Kubo–Greenwood formula on plane-wave DFT in VASP, with our own extrapolation from an added scattering rate η to none, in three glasses of about 140 atoms that a learned potential quenched, with their atoms at rest after relaxations by a learned potential and then PBEsol. The cells' scatter leaves a value unsure by several per cent or more, in all the methods alike, so close members' order is unsure. We haven't tested the size of the glass's cell, or the speed of its quench. This method missed its lab check on glasses. r²SCAN (or PBEsol, for one with moments) was off by a factor of 1.5 on average, where our limit for passing is 1.35, against the measured resistivities of 14 amorphous alloys of transition metals with Si, Al or N. It was too low for 12 of them, and sevenfold too low for the richest in Si. It also put two of Ti with Si in the wrong order, among three pairs that differ only in composition. All were of two elements, only one had N, and none had Cu, Ru, Rh, Ir, B, C, O or two transition metals."], "members": [{"member": "17.9 at.% B", "r²SCAN": 163.0, "PBEsol": 157.0, "LDA": 155.0}, {"member": "35.7 at.% B", "note": "Up to 3 of a cell's light atoms ended within 1.6 Å of another, and so are bonded to each other.", "r²SCAN": 178.0, "PBEsol": 173.0, "LDA": 171.0}], "agreement": {"margin": 10.0, "all methods": {"on_each_member's_sign": {"agree": 2, "disagree": 0}, "on_each_pair's_order": {"agree": 1, "disagree": 0}}, "PBEsol against r²SCAN": {"on_each_member's_sign": {"agree": 2, "disagree": 0}, "on_each_pair's_order": {"agree": 1, "disagree": 0}, "mean_difference": -5.5, "mean_absolute_difference_as_percent_of_the_mean_size": 3.2, "mean_absolute_difference_in_changes_between_members_as_percent_of_their_mean_size": 6.7}, "LDA against r²SCAN": {"on_each_member's_sign": {"agree": 2, "disagree": 0}, "on_each_pair's_order": {"agree": 1, "disagree": 0}, "mean_difference": -7.5, "mean_absolute_difference_as_percent_of_the_mean_size": 4.4, "mean_absolute_difference_in_changes_between_members_as_percent_of_their_mean_size": 6.7}}}]}